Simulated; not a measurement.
{"formula": "CsSrAcBr6", "space_group": "P-31c", "property": "Bader charges", "method": {"name": "r²SCAN+rVV10, with Bader's analysis of the density", "program": "our DFT code", "known_error": "In our tests on over 100 crystals, our DFT code's and VASP's mean charges of an element differed by 0.01 e in the median, and by about 0.3 e at most, in perchlorates, where our DFT code's match a calculation with all the electrons."}, "notes": ["A Bader charge is not an oxidation state: in a salt it's usually smaller, and in an alloy it also counts how the atoms share the space.", "Our own script averages the atoms' charges, and gives any maximum of the density on a bond between two like atoms of a non-metal or metalloid to those atoms.", "The values leave out spin–orbit coupling.", "The remaining notes are on the crystal's structure and ground state.", "The gap of a halide in r²SCAN+rVV10 is typically 25 to 35% too narrow, by our tests.", "With spin–orbit coupling a gap in r²SCAN+rVV10 is usually too narrow, so it needn't be nearer the real one than the gap without."], "values": {"mean_charges_e": {"Cs": 0.87, "Sr": 1.59, "Ac": 2.17, "Br": -0.77}, "mean_basin_volumes_Å3": {"Cs": 40.7, "Sr": 19.6, "Ac": 25.8, "Br": 46.8}}, "structure": {"cell": {"a": 8.01, "c": 14.344}, "sites": [["Cs", "2b", 0, 0, 0], ["Sr", "2c", "1/3", "2/3", 0.25], ["Ac", "2d", "2/3", "1/3", 0.25], ["Br", "12i", 0.0001, 0.3814, 0.6296]], "relaxed_in": "r²SCAN+rVV10", "starting_structure": "a calculated one from the Alexandria database"}, "ground_state": {"method": "r²SCAN+rVV10", "program": "our DFT code", "energy_above_hull_meV_per_atom": 102, "magnetic_order": "none"}, "notes_on_the_results": {"notes": ["The basins leave out 8% of the cell, where the density is under 0.001 electrons per bohr³."]}, "run_times": {"this_property": ["Our DFT code, r²SCAN+rVV10 single point with Bader charges (18 atoms, 75 k-points): 36 s on 16 vCPUs (Intel Xeon)."]}}